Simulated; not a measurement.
{"formula": "BaFeSn2F8", "space_group": "P-1", "property": "band gap and magnetic moments under pressure", "method": {"name": "r²SCAN+U (U = 2.5 eV on Fe), from cells of slightly less and more volume with the shape and atoms relaxed, at 0 K", "program": "dft", "known_error": "In our tests of r²SCAN on nine mostly stiff crystals without moments, the gap's dE/d ln V was on average 1.0 eV from the measured one and its dE/dP 7 meV per GPa, though a soft crystal's error per GPa can be many times that, and those tests say nothing of a magnet's slopes."}, "notes": ["The slopes leave out spin–orbit coupling, which can change them.", "The remaining notes are on the crystal's structure and ground state.", "In our tests on five chlorides and bromides, the gap in r²SCAN with a U was up to 1.5 eV too narrow. We have tested no fluoride, whose gap may be several eV too narrow.", "r²SCAN+U can choose the wrong magnetic order, or give one to a crystal that really has none."], "caution": "The crystal's structure or ground state is in some doubt; see the notes after the results.", "values": {"gap_slope_with_pressure_meV_per_GPa": -46.1, "gap_slope_with_log_volume_eV": 1.96, "least_direct_gap_slope_with_log_volume_eV": 1.68, "log_moment_slope_with_log_volume": 0.0, "hydrostatic_bulk_modulus_GPa": 42.5}, "structure": {"cell": {"a": 4.797, "b": 5.232, "c": 7.884, "alpha": 90.58, "beta": 98.59, "gamma": 89.96}, "sites": [["Ba", "1a", 0, 0, 0], ["Fe", "1b", 0, 0, 0.5], ["Sn", "2i", 0.4357, 0.5241, 0.2642], ["F", "2i", 0.1882, 0.2357, 0.7153], ["F", "2i", 0.186, 0.1522, 0.3196], ["F", "2i", 0.3034, 0.6743, 0.5466], ["F", "2i", 0.435, 0.7513, 0.9097]], "relaxed_in": "r²SCAN+U (U = 2.5 eV on Fe)", "starting_structure": "a calculated one from the Alexandria database"}, "ground_state": {"method": "r²SCAN+U", "program": "dft", "energy_above_hull_meV_per_atom": 80, "band_gap_eV": 2.92, "band_gap_with_spin_orbit_eV": 2.92, "magnetic_order": "ferromagnetic", "kind_of_order_is_decided_in_this_method": false}, "notes_on_the_results": {"notes": ["With 2% less and more volume (steps of 0.02 in ln V), and the shape and atoms relaxed, in the same magnetic order, the pressure changes by +0.90 and −0.80 GPa, which is a bulk modulus of 42.5 GPa. Each 1% of volume changes a by 0.49%, b by 0.28% and c by 0.18%, and the angles too.", "The r²SCAN+U gap changes by −42 meV when squeezed and by +37 meV when stretched, so dE/d ln V is 1.96 eV and dE/dP is −46.1 meV per GPa.", "The least direct gap changes by −36 meV when squeezed and by +31 meV when stretched, so its dE/d ln V is 1.68 eV and its dE/dP is −39.5 meV per GPa.", "The integral of the spin density's size, which is 0.34 μB per atom, changes by +0.01% when squeezed and by −0.01% when stretched, so d ln m/d ln V is 0.00. The net moment doesn't change.", "The remaining notes are on the crystal's structure and ground state.", "The magnetic order is undecided, since the lowest states are too close to rank with confidence.", "The gap depends on the order: in r²SCAN+U and on the same k-points, another state, with opposed spins and no net moment, has a gap that is 0.07 eV wider."]}, "run_times": {"this_property": ["r²SCAN+U relaxation in a fixed cell, 11 runs (12 atoms, 192 k-points, spin-polarised): from 34 s (2 steps) to 91 s (6 steps) on 16 vCPUs (AMD EPYC), summing to 14 min.", "r²SCAN+U single point with band energies, 3 runs (12 atoms, 192 k-points, bands at 94 k-points, spin-polarised): 29 to 36 s each on 16 vCPUs (AMD EPYC), summing to 96 s.", "Together these used 4.0 vCPU-hours."]}}